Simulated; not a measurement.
{"formula": "CuCrSe2", "space_group": "R3m", "property": "phonon spectrum", "method": {"name": "harmonic phonons by finite displacements in r²SCAN", "program": "The DFT code for the forces and phonopy 4.13 for the interpolation, with our own scripts for the force constants and sums", "known_error": "In our tests of r²SCAN on magnetic insulators, mostly with a U, the highest optical frequency at Γ, without any longitudinal shift, was typically 1% from the measured one and at worst 35% (17 crystals), and the entropy, which lacks the spins' part, up to 22% too low (4)."}, "notes": ["The force constants are from frozen waves at 8 distinct wavevectors, on a superlattice that is at least 14 Å across.", "The sums over the modes are given whether or not the crystal survives to each temperature, and leave out anharmonicity, thermal expansion and the spins' part.", "An instability between the calculated wavevectors could be missed, as could a weak one to a uniform strain.", "The Debye temperature is that of a Debye spectrum with the same mean frequency, and can lie far from the usual one, which rests on the sound waves.", "The dispersion's lines are in the reciprocal axes of the conventional cell, and run from Γ up to the wave that doubles the primitive cell. A point with * is interpolated, which is least sure for the lowest branches, and can make a real mode imaginary. Without the LO–TO splitting, its longitudinal modes may be too low at ζ = 0, and any interpolated point is less sure.", "Wavevectors q are in the reciprocal axes of the conventional cell.", "The remaining notes are on the crystal's structure and ground state.", "r²SCAN can choose the wrong magnetic order, or give one to a crystal that really has none."], "caution": "Some of these results are doubtful; see the notes after them.", "values": {"has_imaginary_modes": false, "highest_frequency_cm-1": 298, "optical_frequencies_at_gamma_cm-1": [78, 78, 164, 164, 166, 230, 241, 241, 288], "frequencies_at_zone_boundary_cm-1": {"q = (0, 0, 3/2)": [40, 40, 75, 75, 119, 136, 161, 161, 216, 242, 242, 298], "q = (1/2, 0, 1/2)": [65, 85, 108, 116, 142, 148, 169, 185, 225, 225, 251, 268], "q = (0, 1/2, 1)": [67, 79, 108, 113, 132, 155, 167, 203, 218, 229, 242, 281]}, "dispersion_cm-1": {"(ζ, 0, 0)": {"ζ = 0": [0, 0, 0, 78, 78, 164, 164, 166, 230, 241, 241, 288], "ζ = 3/8*": [62, 80, 99, 109, 142, 151, 169, 172, 227, 236, 245, 274], "ζ = 3/4": [60, 63, 93, 95, 122, 148, 166, 182, 216, 233, 250, 277], "ζ = 9/8*": [42, 54, 77, 80, 102, 149, 163, 171, 216, 238, 249, 289], "ζ = 3/2": [67, 79, 108, 113, 132, 155, 167, 203, 218, 229, 242, 281]}, "(ζ, ζ, 0)": {"ζ = 0": [0, 0, 0, 78, 78, 164, 164, 166, 230, 241, 241, 288], "ζ = 1/6*": [61, 70, 83, 103, 126, 153, 163, 175, 232, 237, 254, 267], "ζ = 1/4": [72, 86, 101, 129, 135, 144, 171, 186, 223, 240, 244, 260], "ζ = 1/3*": [73, 86, 106, 129, 137, 145, 186, 190, 211, 234, 247, 258], "ζ = 1/2": [67, 79, 108, 113, 132, 155, 167, 203, 218, 229, 242, 281]}, "(0, 0, ζ)": {"ζ = 0": [0, 0, 0, 78, 78, 164, 164, 166, 230, 241, 241, 288], "ζ = 3/8*": [15, 15, 36, 78, 78, 163, 163, 165, 228, 241, 241, 290], "ζ = 3/4*": [28, 28, 69, 77, 77, 160, 162, 162, 222, 242, 242, 294], "ζ = 9/8*": [37, 37, 76, 76, 99, 149, 162, 162, 217, 242, 242, 297], "ζ = 3/2": [40, 40, 75, 75, 119, 136, 161, 161, 216, 242, 242, 298]}}, "density_of_states": {"bin_width_cm-1": 20, "percent_of_modes": [0, 1, 3, 12, 8, 9, 9, 8, 11, 6, 5, 12, 9, 6, 1]}, "mean_frequency_cm-1": 162, "mean_frequency_by_element_cm-1": {"Cu": 117, "Cr": 211, "Se": 159}, "debye_temperature_of_the_mean_frequency_K": 310, "widest_gap_cm-1": 0, "zero_point_energy_meV_per_atom": 30.1, "vibrational_free_energy_meV_per_atom": {"50 K": 30, "100 K": 25, "200 K": 6, "298 K": -25, "600 K": -163, "1000 K": -404}, "vibrational_entropy_J_per_K_mol_atoms": {"50 K": 3.8, "100 K": 12.0, "200 K": 25.4, "298 K": 34.5, "600 K": 51.4, "1000 K": 64.1}, "isochoric_heat_capacity_J_per_K_mol_atoms": {"50 K": 7.6, "100 K": 16.1, "200 K": 22.0, "298 K": 23.5, "600 K": 24.6, "1000 K": 24.8}, "isochoric_specific_heat_at_298_K_J_per_g_K": 0.344, "mean_on_site_force_constant_N_per_m": {"Cu": 66, "Cr": 148, "Se": 134}, "rms_displacement_along_one_axis_at_298_K_Å": {"Cu": 0.126, "Cr": 0.082, "Se": 0.085}, "rms_displacement_along_one_axis_at_0_K_Å": {"Cu": 0.054, "Cr": 0.043, "Se": 0.04}, "rms_displacement_by_axis_at_298_K_Å": {"Cu": {"c": 0.088, "perpendicular to c": 0.142}, "Cr": {"c": 0.08, "perpendicular to c": 0.083}, "Se": {"c": 0.085, "perpendicular to c": 0.085}}}, "measured": ["Measured: Debye temperature 198 K (polycrystal, from elastic constants, from pulse-echo speeds of sound at room temperature)."], "structure": {"cell": {"a": 3.725, "c": 19.067}, "sites": [["Cu", "3a", 0, 0, 0], ["Cr", "3a", 0, 0, 0.1434], ["Se", "3a", 0, 0, 0.397], ["Se", "3a", 0, 0, 0.8783]], "relaxed_in": "r²SCAN", "starting_structure": "a measured one from the Crystallography Open Database"}, "ground_state": {"method": "r²SCAN", "program": "dft", "energy_above_hull_meV_per_atom": 37, "magnetic_order": "antiferromagnetic"}, "notes_on_the_results": {"notes": ["No Born charges could be had, so the LO–TO splitting is left out near Γ, and the top of each band of modes may be too low. So may the highest frequency, and any gap between the bands may be too wide or not be real.", "The zone's boundary is listed only where a wave doubles the cell. The softest mode there has 55% of its kinetic energy on Se, 26% on Cu and 20% on Cr, and moves the atoms mostly perpendicular to c.", "The spectrum has no gap wider than 6 cm⁻¹.", "The forces are those of its calculated antiferromagnetic order at 0 K.", "The remaining notes are on the crystal's structure and ground state.", "Learned potentials relaxed some other structures of this formula and put them higher, and DFT didn't calculate them, so one may still be lower.", "Without a U, the gap in r²SCAN of a compound with moments on an open d shell can be several times too narrow."]}, "run_times": {"this_property": ["r²SCAN single point (8 atoms, 432 k-points, spin-polarised): 35 s on 4 vCPUs (AMD EPYC).", "r²SCAN single point, 56 runs (spin-polarised): from 18 s (8 atoms, 432 k-points) to 4.3 min (32 atoms, 108 k-points) on 16 vCPUs, summing to 79 min.", "PBEsol+U single point, 13 runs (8 atoms, spin-polarised): from 5 s (49 k-points, light settings) to 20 s (675 k-points) on 4 vCPUs (AMD EPYC), summing to 2.1 min.", "PBEsol+U search for the lowest filling of the orbitals, 2 runs (8 atoms, 16 k-points, spin-polarised, light settings): 3 to 7 s each on 4 vCPUs (AMD EPYC).", "PBEsol+U relaxation (8 atoms, 256 k-points, spin-polarised, 5 steps): 14 s on 16 vCPUs (AMD EPYC).", "PBEsol+U single point with band energies, 2 runs (8 atoms, 675 k-points, spin-polarised): 20 s (bands at 160 k-points) and 43 s (bands at 527 k-points) on 16 vCPUs (AMD EPYC).", "PBEsol+U single point with band energies (8 atoms, 675 k-points, bands at 18 k-points, spin-polarised): 21 s on 4 vCPUs (AMD EPYC).", "phonopy, phonon spectrum and thermal properties from given force constants (4 atoms): 2 s on 4 vCPUs (Intel Xeon).", "phonopy, phonon density of states from given force constants (4 atoms): 2 s on 4 vCPUs (Intel Xeon).", "phonopy, phonon dispersion from given force constants (4 atoms): 1 s on 4 vCPUs (Intel Xeon).", "Together these used 22 vCPU-hours."]}}